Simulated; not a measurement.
{"formula": "SmPN3", "space_group": "C2/c", "property": "Bader charges", "method": {"name": "r²SCAN, with Bader's analysis of the density", "program": "our DFT code", "known_error": "In our tests on ten compounds of lanthanides with 4f in the core, our DFT code's charge on the lanthanide was 0.03 to 0.08 e higher than VASP's, and no other element's differed by more."}, "notes": ["Sites are numbered by element in the order of the structure's list, and are given only where an element's atoms differ by 0.05 e or more.", "A Bader charge is not an oxidation state: in a salt it's usually smaller, and in an alloy it also counts how the atoms share the space.", "Our own script averages the atoms' charges, and gives any maximum of the density on a bond between two like atoms of a non-metal or metalloid to those atoms.", "The remaining notes are on the crystal's structure and ground state.", "Sm is calculated as trivalent, with its 4f electrons held in the core, so their moment and levels are left out. Its PAW file is pslibrary's, regenerated with an added f projector that was set by agreement with VASP.", "Sm's empty 4f level may really lie below the conduction band, and narrow the gap.", "The gap in r²SCAN is typically 20 to 30% too narrow, by our tests."], "values": {"mean_charges_e": {"Sm": 2.07, "P": 3.57, "N": -1.88}, "charges_of_unlike_sites_e": {"Sm1": 2.04, "Sm2": 2.1, "N1": -1.42, "N2": -2.04, "N3": -2.18}, "mean_basin_volumes_Å3": {"Sm": 15.9, "P": 3.5, "N": 14.4}}, "structure": {"cell": {"a": 9.053, "b": 11.345, "c": 4.891, "beta": 93.03}, "sites": [["Sm", "4e", 0, 0.0943, 0.25], ["Sm", "4e", 0, 0.7073, 0.25], ["P", "8f", 0.1945, 0.4278, 0.318], ["N", "8f", 0.0836, 0.3116, 0.2338], ["N", "8f", 0.1364, 0.1049, 0.7183], ["N", "8f", 0.1567, 0.4529, 0.6382]], "relaxed_in": "r²SCAN", "starting_structure": "a calculated one from the Alexandria database"}, "ground_state": {"method": "r²SCAN", "program": "our DFT code", "energy_above_hull_meV_per_atom": 251, "magnetic_order_without_4f_moments": "none"}, "run_times": {"this_property": ["Our DFT code, r²SCAN single point with Bader charges (20 atoms, 168 k-points): 22 s on 16 vCPUs (Intel Xeon)."]}}